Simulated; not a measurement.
{"formula": "BAs", "space_group": "F-43m", "property": "the elastic constants, and the bulk, shear and Young's moduli", "method": {"name": "small strains, starting from the crystal as relaxed in revPBE+D3", "program": "our DFT code", "run_in": "revPBE+D3", "as_run": ["Our DFT code strained the relaxed crystal, in revPBE+D3."], "in_general": "The cell is strained slightly along each independent direction, its atoms are relaxed, and the elastic constants are read from the stresses, in the ground state's own method and magnetic order. The moduli are Hill's means for a dense polycrystal at 0 K. They say how a perfect crystal gives at first, and nothing of when it yields or breaks. Our DFT code, VASP or ABINIT gives the forces and stresses, and our own scripts fit the constants to them. Outside our DFT code they also relax the atoms, and they correct VASP's stress for its cutoff."}, "notes": ["Our DFT code strained the relaxed crystal, in revPBE+D3."], "values": {"bulk_modulus_in_GPa": 142, "shear_modulus_in_GPa": 134, "Young's_modulus_in_GPa": 307}, "structure": {"cell": {"a": 4.743}, "sites": [["B", "4a", 0, 0, 0], ["As", "4c", 0.25, 0.25, 0.25]], "relaxed_in": "revPBE+D3", "starting_structure": "a measured one from the Crystallography Open Database"}, "notes_on_the_results": {"notes": ["Elastic constants in GPa (atoms relaxed under strains of about 1%): C₁₁ = 282, C₁₂ = 72.3, C₄₄ = 159.", "A polycrystal, by Hill's mean: bulk modulus 142 GPa, shear modulus 134 GPa, Young's modulus 307 GPa, Poisson's ratio 0.14."]}, "run_times": {"this_calculation": ["Our DFT code, revPBE+D3 relaxation in a fixed cell for the elastic constants, 2 runs (2 atoms, 9×9×9 k-mesh, 3 steps): 4 s each on 4 vCPUs (Intel Xeon)."]}}